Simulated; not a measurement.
{"formula": "Sr5Rh2Ag", "space_group": "I4/mcm", "property": "electric field gradients and quadrupole couplings", "method": {"name": "r²SCAN", "program": "dft", "known_error": "In our tests on 74 crystals, 83 quadrupole couplings of various elements lay typically 10% from the measured ones, and within 25% four times in five, though small ones can be far off."}, "notes": ["The gradients are for atoms at rest. Vzz is the tensor's principal value of largest size. A coupling is the size of eQVzz/h, for the isotope's tabulated quadrupole moment Q (Stone, IAEA, INDC(NDS)-0833, 2021). A site's number counts its element's sites in the structure's order."], "caution": "Some of these results are doubtful; see the notes after them.", "structure": {"cell": {"a": 8.158, "c": 15.243}, "sites": [["Sr", "4c", 0, 0, 0], ["Sr", "16l", 0.1698, 0.6698, 0.1326], ["Rh", "8h", 0.384, 0.884, 0], ["Ag", "4a", 0, 0, 0.25]], "relaxed_in": "r²SCAN", "starting_structure": "a guess, made by putting other elements into another crystal's structure, and relaxing or resizing it with learned potentials"}, "values": {"sites": {"Sr1": {"Vzz_1e21_V_per_m2": 7.09, "asymmetry": 0.0, "Vzz_axis": "along c", "isotope": "87Sr", "quadrupole_coupling_size_MHz": 52.3, "highest_NQR_line_MHz": 8.71}, "Sr2": {"Vzz_1e21_V_per_m2": -2.61, "asymmetry": 0.34, "Vzz_axis": "at 35° to its shortest bond (to Rh)", "isotope": "87Sr", "quadrupole_coupling_size_MHz": 19.2, "highest_NQR_line_MHz": 3.18}, "Rh": {"Vzz_1e21_V_per_m2": -2.26, "asymmetry": 0.37}, "Ag": {"Vzz_1e21_V_per_m2": -1.64, "asymmetry": 0.0}}}, "ground_state": {"method": "r²SCAN", "program": "dft", "energy_above_hull_meV_per_atom": 0, "magnetic_order": "none"}, "notes_on_the_results": {"notes": ["At Rh and Ag, a coarser mesh of k-points may change the gradient by up to a quarter, or by 0.04 × 10²¹ V/m² where it is small."]}, "run_times": {"this_property": ["r²SCAN single point with electric field gradients, 2 runs (16 atoms): 12 s (432 k-points) and 17 s (200 k-points) on 16 vCPUs."]}}